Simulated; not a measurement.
{"guest": "Ag", "face": "C54-TiSi₂(111)", "about": "Ag in place of Ti, from the face inwards. That bears on whether it gathers at the face of a growing film of TiSi2, or is buried in it. The face was cut from the crystal with a = 4.81, b = 8.27, c = 8.54 Å, with Si outermost.", "method": "Plane-wave PAW DFT in VASP 6.6.1, with its usual datasets at 450 eV. rev-vdW-DF2 made the structures, from the proposals of the learned potential PET-MAD. RPBE, BEEF-vdW and r²SCAN+rVV10 are single points on those, with all lengths scaled to each one's own lattice. The face is an ideal one, in a small cell with no other defect, and energies are electronic unless they say otherwise. The slab is Ti18Si36, 10.6 Å thick with its lowest 15 atoms held, in a cell of 0.68 nm² by 24.4 Å. Its k-mesh is 3×2 shifted for structures and 5×4 shifted for energies, which are extrapolated from a Gaussian smearing of 0.2 eV, and have a dipole correction. The slab's runs have no spin, and each state was tested for a magnet from one start in rev-vdW-DF2. As the clean slab relaxed, an atom moved by 1.07 Å from the ideal cut. Against rev-vdW-DF2's, lengths are +0.7% in RPBE, -0.1% in BEEF-vdW, -0.4% in r²SCAN+rVV10. The guest is counted from solid Ag, and the atom that it replaces from solid Ti, which needn't be in equilibrium with this compound.", "search": "One Ti atom was replaced in each of 3 of its planes. At each site, PET-MAD relaxed 32 starts up to 1.5 Å off the site, and DFT the lowest one or two that stayed within 2.4 Å of it and left the other atoms on theirs. Any structure in which whole planes of the film had slid was set aside, even if lower, since these values are for the unfaulted film. The guest may be lower between the atoms, on top of the face, or where a neighbour has filled the site, none of which is sought here, and nor is any barrier.", "known_errors": ["Our check against measurements, mostly quoted ones, had only lone atoms in pure metals, with no halogen and only two on a lattice site. It added the interstitials' zero-point energies. For the deepest H's energy against the enthalpy of solution in the bulk, in 14 cases (H), rev-vdW-DF2 was off by a mean 0.11 eV (24% of their mean size), and by 21% in the changes between them, which met our mark. The first figure is 42% in RPBE, 52% in BEEF-vdW and 23% in r²SCAN+rVV10. For the face's state against the deepest, beside the enthalpy of segregation, in 15 cases (C, S, Si and H), rev-vdW-DF2 was off by a mean 0.29 eV (23% of their mean size), and by 56% in the changes between them, which missed our mark. The first figure is 25% in RPBE, 25% in BEEF-vdW and 30% in r²SCAN+rVV10. Those on a lattice site were off by 0.70 eV (50%) and 0.75 eV (79%), against measurements that we had marked beforehand as weak.", "In random samples, the differences between a case's states and tops moved by a mean 0.01 eV (1% of their mean size) and at most 0.10 eV, in 174 cases, with two more k-points each way in rev-vdW-DF2. Lone atoms' formation energies then moved by a mean 0.01 eV (1% of their mean size) and at most 0.14 eV, in 171 cases. The Bader charges' grid wasn't tested.", "Our DFT code, a second code with its own datasets, differed on the energies between states and tops by a mean 0.02 eV (1% of their mean size) and at most 0.14 eV, in 122 cases, and in r²SCAN+rVV10 by a mean 0.02 eV (1% of their mean size) and at most 0.15 eV, in 122 cases. It didn't repeat the formation energies.", "On lattice sites, a larger slab moved those differences in rev-vdW-DF2 by a mean 0.11 eV (13% of their mean size) and at most 0.53 eV, in 18 cases, and the formation energies by a mean 0.09 eV (5% of their mean size) and at most 0.59 eV, in 20 cases.", "Between the atoms, a larger slab moved those differences in rev-vdW-DF2 by a mean 0.08 eV (4% of their mean size) and at most 0.37 eV, in 9 cases, and the formation energies by a mean 0.05 eV (4% of their mean size) and at most 0.20 eV, in 9 cases.", "With three times the starts, on the same potential, 1 of 119 states and 1 of 15 tops were new or over 0.05 eV lower."], "sites": [{"site_under_the_outermost_atoms_Å": 1.0, "the_guest_lies": "in the site", "formation_energy_eV": {"rev-vdW-DF2": 2.25, "RPBE": 2.23, "BEEF-vdW": 2.4, "r²SCAN+rVV10": 2.52, "range": "0.29 eV, 12% of their mean size", "signs": "agree"}, "energy_over_that_at_4.7_Å_eV": {"rev-vdW-DF2": -1.17, "RPBE": -1.18, "BEEF-vdW": -1.21, "r²SCAN+rVV10": -1.22, "range": "0.05 eV, 4% of their mean size", "signs": "agree"}, "in_rev-vdW-DF2": {"move_off_the_site_Å": 0.19, "height_over_the_clean_face's_outermost_atoms_Å": -0.87, "nearest_neighbours_Å": {"Si": [2.54, 2.54, 2.57, 2.75, 2.76, 2.84, 2.88], "Ti": [3.09]}, "bader_charge_e": -0.33, "largest_move_of_a_film_atom_Å": 0.39, "it_and_its_neighbours_Å": "Ag 0.00 0.00 -0.87; Si -1.67 -1.90 -0.72; Si -1.70 1.71 -0.10; Si 2.29 1.10 -0.50; Si -1.05 -1.07 -3.17; Si 2.32 -1.15 0.07; Si 0.62 0.93 -3.49; Si 2.16 -1.20 -2.35; Ti 0.63 2.89 -1.77"}}, {"site_under_the_outermost_atoms_Å": 1.8, "the_guest_lies": "beside or over the vacancy, rather than in it", "formation_energy_eV": {"rev-vdW-DF2": 2.34, "RPBE": 2.23, "BEEF-vdW": 2.44, "r²SCAN+rVV10": 2.57, "range": "0.34 eV, 14% of their mean size", "signs": "agree"}, "energy_over_that_at_4.7_Å_eV": {"rev-vdW-DF2": -1.09, "RPBE": -1.18, "BEEF-vdW": -1.17, "r²SCAN+rVV10": -1.17, "range": "0.09 eV, 8% of their mean size", "signs": "agree"}, "in_rev-vdW-DF2": {"move_off_the_site_Å": 1.55, "height_over_the_clean_face's_outermost_atoms_Å": -0.21, "nearest_neighbours_Å": {"Si": [2.54, 2.57, 2.58, 2.83]}, "bader_charge_e": -0.19, "largest_move_of_a_film_atom_Å": 0.36, "it_and_its_neighbours_Å": "Ag 0.00 0.00 -0.21; Si 1.53 -1.97 -0.69; Si -2.29 1.10 -0.57; Si 1.72 1.90 0.06; Si -2.52 -1.28 0.01"}}, {"site_under_the_outermost_atoms_Å": 4.7, "the_guest_lies": "in the site", "formation_energy_eV": {"rev-vdW-DF2": 3.43, "RPBE": 3.41, "BEEF-vdW": 3.62, "r²SCAN+rVV10": 3.74, "range": "0.33 eV, 9% of their mean size", "signs": "agree"}, "in_rev-vdW-DF2": {"move_off_the_site_Å": 0.09, "height_over_the_clean_face's_outermost_atoms_Å": -4.77, "nearest_neighbours_Å": {"Si": [2.59, 2.64, 2.65, 2.7, 2.82, 2.84, 2.86, 2.88, 2.88, 3.02], "Ti": [3.15]}, "bader_charge_e": -0.33, "largest_move_of_a_film_atom_Å": 0.2, "it_and_its_neighbours_Å": "Ag 0.00 0.00 -4.77; Si -0.87 -0.99 -7.00; Si 2.44 0.92 -4.32; Si -1.52 -2.12 -4.29; Si 0.08 2.13 -3.12; Si -0.64 -0.94 -2.20; Si 0.85 1.00 -7.29; Si 2.34 -1.09 -6.01; Si -2.29 1.06 -3.38; Si -1.58 2.06 -6.02; Si 1.66 -2.06 -3.31; Ti 0.84 2.93 -5.58"}}], "run_times": ["rev-vdW-DF2 single points on a crystal at several volumes in VASP, 3 runs (1 to 6 atoms): 347 to 784 s each on 16 vCPUs (AMD EPYC).", "RPBE single points on a crystal at several volumes in VASP, 3 runs (1 to 6 atoms): 27 to 281 s each on 16 vCPUs (AMD EPYC).", "BEEF-vdW single points on a crystal at several volumes in VASP, 3 runs (1 to 6 atoms): 414 to 917 s each on 16 vCPUs (AMD EPYC).", "r²SCAN+rVV10 single points on a crystal at several volumes in VASP, 3 runs (1 to 6 atoms): 118 to 1,004 s each on 16 vCPUs (AMD EPYC).", "a search with the learned potential PET-MAD, 4 runs (54 atoms): 47 to 64 s each on 16 vCPUs (AMD EPYC).", "rev-vdW-DF2 relaxation of a slab in VASP, with the learned potential PET-MAD choosing the steps, 6 runs (54 atoms): 308 to 783 s each on 16 vCPUs (AMD EPYC, Intel Xeon).", "rev-vdW-DF2 single point on a slab in VASP, with Bader's charges by critic2, 5 runs (54 atoms): 490 to 898 s each on 16 vCPUs (AMD EPYC, Intel Xeon).", "RPBE, BEEF-vdW and r²SCAN+rVV10 single points on a slab in VASP, 4 runs (54 atoms): 1,650 to 3,040 s each on 16 vCPUs (AMD EPYC).", "rev-vdW-DF2 test for spin in VASP, 4 runs (54 atoms): 697 to 1,102 s each on 16 vCPUs (AMD EPYC, Intel Xeon)."]}